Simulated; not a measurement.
{"property": "binding of a point defect to a dislocation", "host": "AlAs", "host_structure": "zinc-blende", "dislocation": "90° Shockley partial", "burgers_vector": "1/6⟨112⟩, 2.32 Å long", "line": "⟨110⟩", "glide_plane": "{111}", "core": "Al core", "form": "glide set, with the double-period reconstruction", "defect": "Sb in place of As", "series": ["Substitutes for As, and its vacancy, at the 90° Shockley partial (Al core; double period) in AlAs, by defect", "Sb in place of As at the dislocations of AlAs, by dislocation"], "definition": "The defect's energy in the perfect crystal less that at its best place found at the core, each over the same cell without it, so that a positive value means attraction. The defect is defined by the atoms added and removed, and may take any shape. The main value has the Fermi level at the middle of each method's own gap, and on each side the charge that HSE06 makes stable there, among those found. The cores' own bands keep their filling.", "cell": "A periodic cell of 576 atoms, 16.1 Å long along the line, has two straight dislocations of opposite sign, joined by a ribbon of intrinsic stacking fault. Each lies 20 Å from the nearest other, and the cell was strained to cancel its mean stress, except along the line. The two cores are chemically unlike, and can carry opposite charges, which shifts each one's electrostatic potential. One dislocation takes the defect.", "method": "Plane-wave PAW DFT in our DFT code, at 0 K, with no vibrations or spin–orbit coupling. Every run has a cutoff of 330 eV (the middle of its fade, and below the program's default for many elements), with our DFT code's larger frozen core for As, and Gaussian smearing of 0.01 eV. r²SCAN relaxed the structures, at its own lattice. The values in HSE06 and a dielectric-dependent r²SCAN hybrid (12.1% exact exchange, which is 1/ε∞ in r²SCAN) are single points on those. Each supercell's energy follows our DFT code's search for lower electronic states, magnetic ones included. The reference is a perfect supercell of 576 atoms with the same length along the line. Forces are under 0.02 eV/Å, at the k-point (¼, ¼, ¼). Charged cells have Kumagai and Oba's correction, with r²SCAN's static permittivity (a mean of 10.3), and the two cells are aligned by the potential at the atoms farthest from the cores. A charge counts only where our own test finds its carriers bound to the defect, and not spread through the cell or along a core. A carrier that only a hybrid's own relaxation would trap is missed.", "search": "At the core the learned potential PET-MAD made 64 relaxations, from unlike sites and from random leaps. At each charge of the main search another learned potential relaxed 44 starts. DFT relaxed 24 structures: the lowest of those and some sites picked for their strain or bonding, and at other charges its own lowest and some with a bond opened. The perfect crystal was searched likewise, with 3 in DFT.", "known_errors": "This kind of calculation missed its small check against measurements. In Si, r²SCAN binds neutral O 44% and neutral B 90% more strongly than measured, and neutral Au 53% more weakly, though measurements average over sites. A weaker check of sites, mostly against images of nitride alloys, passed with 9 of 10: in eight cases in GaN, AlN and diamond (four from one experiment) r²SCAN puts the solute on the observed side of the core, as its size alone would, and in GaN it picks the dislocation that gathers more Al, but not the one that gathers more Mg. Binding energies in other hosts, and the charge levels, are unchecked. In 15 repeats, a cell with 1.8 times the atoms changed r²SCAN's binding by 0.025 eV (3%) on average, and by up to 0.08 eV (20%) for a charged dopant in GaAs. In 5, a longer line changed it by 0.016 eV (1%) on average. In 29 random cases, two searches from different seeds, one twice as wide and neither with exchanges of atoms, gave main values within 0.05 eV in 25. For a vacancy and an interstitial in SiC they differed by 0.6 and 0.7 eV (19 and 66%). In 6 cases the energy at some charge differed by over 0.1 eV, so the other charges and the levels are less sure. On 67 bindings in 14 semiconductors, r²SCAN in VASP differed by 0.024 eV (2%) on average, and at most by 0.18 eV (43%), for Cu in InP. That leaves out five in which VASP ended in another spin state, and those in which it gave no value. In 58 tests of r²SCAN, PBEsol and RPBE on small cells, these settings gave forces within 0.5% of those at 600 eV with the default cores.", "doubts": ["A charged defect's binding here includes the electrostatic potential of a charged line, which depends on the distance to the other core, and in a real crystal on its screening."], "charge": {"at_the_core": 2, "in_the_perfect_crystal": 0}, "binding_energy_eV": {"r²SCAN": 0.35, "HSE06": 0.44, "dielectric-dependent r²SCAN hybrid": 0.39}, "agreement": "All find attraction. They span 0.09 eV, or 23% of their mean size.", "by_charge": {"+3": {"r²SCAN at the core": "5 Al at 2.67–3.07 Å, 1.0 μB, but not stable while the clean core is neutral, so the core itself may hold these carriers", "r²SCAN in the perfect crystal": "not calculated"}, "+2": {"r²SCAN at the core": "5 Al at 2.67–3.03 Å, 0.0 μB", "r²SCAN in the perfect crystal": "leaves holes in a band"}, "+1": {"r²SCAN at the core": "4 Al at 2.65–2.72 Å, 1.0 μB", "r²SCAN in the perfect crystal": "not calculated"}, "0": {"r²SCAN at the core": "4 Al at 2.65–2.72 Å, 0.0 μB", "r²SCAN in the perfect crystal": "4 Al at 2.60–2.61 Å, 0.0 μB", "binding_eV": {"r²SCAN": 0.45, "HSE06": 0.44}}, "−2": {"r²SCAN at the core": "changes the other dislocation's bonds, probably by passing carriers to it", "r²SCAN in the perfect crystal": "leaves electrons in a band"}}, "charge_levels": {"about": "Transitions between the charges that count, in eV above the perfect crystal's valence edge, so with no shallow, hydrogen-like ones. HSE06 has only the charges that r²SCAN makes stable, or nearly so, in or near its gap, at the core or in the crystal. The core's are given only within the window in which the clean core stays neutral, as judged by the clean array's bands and by opening a bond to trap two carriers. Here it's narrowed by a deeper trap, which separate runs found by relaxing a guest's charged form without the guest.", "r²SCAN": {"crystal's_gap": 1.81, "in_the_perfect_crystal": "none found", "window": [0.81, 1.29], "at_the_core": {"+2/0": 0.85}, "binding_eV_with_the_Fermi_level_at_the_window's_ends": [0.54, 0.45]}, "HSE06": {"crystal's_gap": 2.09, "in_the_perfect_crystal": "none found", "window": [0.97, 1.68], "at_the_core": {"+2/0": 1.04}, "binding_eV_with_the_Fermi_level_at_the_window's_ends": [0.59, 0.44]}}, "by_place": {"about": "r²SCAN's binding at each unlike place that it relaxed, with the charge 0 there and in the perfect crystal. It leaves out 2 where the defect didn't hold that charge or the other dislocation changed, which may be lower.", "columns": ["x from the core's middle (Å)", "y", "the clean site's volume (% over the crystal's)", "nearest atoms", "binding (eV)"], "rows": [[-2.4, -3.4, 8.1, "4 Al at 2.65–2.72 Å", 0.45], [1.1, -3.5, 4.6, "4 Al at 2.62–2.70 Å", 0.33], [0.6, -0.4, 1.4, "4 Al at 2.59–2.67 Å", 0.06], [-10.6, -10.2, 0.1, "4 Al at 2.60–2.61 Å", 0.01, "between the dislocations"], [3.3, 3.0, -3.3, "4 Al at 2.56–2.60 Å", -0.19]]}, "structures_in_r²SCAN": {"about": "Of the main states. Atoms are given in Å from the guest, with z along the line, and at the core y normal to {111}. The crystal's nearest neighbours are 2.46 Å apart. A Löwdin charge depends on its basis, and suits only a comparison of the two places.", "clean_core": {"period_ang": 8.03, "in_8.03_ang_of_line": {"rings_of_3_4_5_or_7_atoms": {"5": 4, "7": 8}, "atoms_without_their_four_usual_neighbours": {"Al bonded to 1 Al and 3 As": 4}}, "shortest_and_longest_bonds_ang": {"Al–As": [2.4, 2.6], "Al–Al": [2.57, 2.58]}, "least_and_greatest_bond_angle_deg": [92, 136]}, "at_the_core": {"ang_from_the_core's_middle": 0.3, "side": "level with its middle", "clean_site's_Voronoi_volume_percent_over_the_crystal's": 2.1, "clean_site's_neighbours": {"Al": 4}, "electron's_potential_energy_at_the_clean_site_over_the_far_atoms'_eV": 0.51, "nearest_atoms": "5 Al at 2.67–3.03 Å", "ang_off_its_site": 0.77, "host_atoms_that_moved_over_0.3_bonds": 1, "Lowdin_charge_e": -0.07, "moment_added_to_the_cell_muB": 0.0, "charge_correction_eV": 0.28, "atoms": ["Sb 0.00 0.00 0.00", "Al 0.07 -2.67 0.06", "Al -0.46 0.91 2.60", "Al -0.55 0.93 -2.66", "Al 2.89 0.75 0.09", "Al -2.93 0.78 0.08", "As 0.01 3.24 -2.01", "As -0.05 3.27 2.13", "As -2.32 -3.40 0.09", "As 1.35 -3.41 -1.93", "Al -1.07 4.03 0.03", "As 0.99 -0.30 4.08", "As 1.36 -3.45 2.04", "As 0.89 -0.18 -4.27"]}, "in_the_perfect_crystal": {"nearest_atoms": "4 Al at 2.60–2.61 Å", "ang_off_its_site": 0.0, "host_atoms_that_moved_over_0.3_bonds": 0, "Lowdin_charge_e": -0.06, "moment_added_to_the_cell_muB": 0.0, "relaxation_volume_from_the_cell's_pressure_ang3": 11.8, "atoms": ["Sb 0.00 0.00 0.00", "Al -1.23 0.87 2.12", "Al -1.23 0.87 -2.12", "Al 2.46 0.87 0.00", "Al 0.00 -2.61 0.00", "As 0.00 0.00 -4.05", "As 0.00 0.00 4.05", "As 3.52 0.00 -2.03", "As 1.17 -3.32 -2.03", "As 3.52 0.00 2.03", "As 2.34 3.32 0.00", "As 1.17 -3.32 2.03", "As -2.35 -3.32 0.00", "As -1.17 3.32 -2.03", "As -3.52 0.00 2.03", "As -1.17 3.32 2.03", "As -3.52 0.00 -2.03"]}}, "run_times": ["r²SCAN relaxation of the host alone in the dipole's cell, with a search for lower electronic states, in our DFT code (576 atoms): 30 s on one H100.", "a search of a defect's sites and shapes, with the learned potential PET-MAD, 2 runs (576 atoms): 242 to 293 s each on 16 vCPUs (AMD EPYC).", "r²SCAN relaxation of the defect in the dipole's cell, with a search for lower electronic states, in our DFT code, 24 runs (576 atoms): 29 to 228 s each on one H100.", "relaxations with a learned potential, and not DFT, 8 runs (576 atoms): 3 to 7 s each on one shared H100.", "r²SCAN relaxation of the host after the guest has left, in the dipole's cell, with a search for lower electronic states, in our DFT code, 4 runs (576 atoms): 37 to 53 s each on one H100.", "HSE06 single point of the defect in the dipole's cell, with a search for lower electronic states, in our DFT code, 4 runs (576 atoms): 50 to 53 s each on one H100.", "HSE06 single point of the host alone in the dipole's cell, with a search for lower electronic states, in our DFT code (576 atoms): 49 s on one H100.", "r²SCAN relaxation of carriers that the clean core traps, in the dipole's cell, with a search for lower electronic states, in our DFT code, 2 runs (576 atoms): 29 to 52 s each on one H100.", "HSE06 single point of carriers that the clean core traps, in the dipole's cell, with a search for lower electronic states, in our DFT code (576 atoms): 49 s on one H100.", "dielectric-dependent r²SCAN hybrid single point of the defect in the dipole's cell, with a search for lower electronic states, in our DFT code (576 atoms): 69 s on one H100.", "dielectric-dependent r²SCAN hybrid single point of the host alone in the dipole's cell, with a search for lower electronic states, in our DFT code (576 atoms): 77 s on one H100.", "r²SCAN relaxation of the host alone in the perfect supercell, with a search for lower electronic states, in our DFT code (576 atoms): 24 s on one H100.", "r²SCAN relaxation of the defect in the perfect supercell, with a search for lower electronic states, in our DFT code, 3 runs (576 atoms): 27 to 36 s each on one H100.", "HSE06 single point of the defect in the perfect supercell, with a search for lower electronic states, in our DFT code (576 atoms): 49 s on one H100.", "HSE06 single point of the host alone in the perfect supercell, with a search for lower electronic states, in our DFT code (576 atoms): 50 s on one H100.", "dielectric-dependent r²SCAN hybrid single point of the defect in the perfect supercell, with a search for lower electronic states, in our DFT code (576 atoms): 71 s on one H100.", "dielectric-dependent r²SCAN hybrid single point of the host alone in the perfect supercell, with a search for lower electronic states, in our DFT code (576 atoms): 72 s on one H100."]}